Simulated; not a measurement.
{"formula": "CaNi2Ir3", "space_group": "P6/mmm", "property": "Bader charges", "method": {"name": "r²SCAN, with Bader's analysis of the density", "program": "our DFT code", "known_error": "In our tests on over 100 crystals, our DFT code's and VASP's mean charges of an element differed by 0.01 e in the median, and by about 0.3 e at most, in perchlorates, where our DFT code's match a calculation with all the electrons."}, "notes": ["A Bader charge is not an oxidation state: in a salt it's usually smaller, and in an alloy it also counts how the atoms share the space.", "Our own script averages the atoms' charges, and gives any maximum of the density on a bond between two like atoms of a non-metal or metalloid to those atoms.", "Electrons between the atoms, as in an electride, count as an atom's unless the density has a maximum there.", "The values leave out spin–orbit coupling."], "values": {"mean_charges_e": {"Ca": 1.45, "Ni": 0.09, "Ir": -0.54}, "mean_basin_volumes_Å3": {"Ca": 12.4, "Ni": 11.8, "Ir": 19.4}}, "structure": {"cell": {"a": 5.199, "c": 4.021}, "sites": [["Ca", "1a", 0, 0, 0], ["Ni", "2c", "1/3", "2/3", 0], ["Ir", "3g", 0.5, 0, 0.5]], "relaxed_in": "r²SCAN", "starting_structure": "a calculated one from the Alexandria database"}, "ground_state": {"method": "r²SCAN", "program": "our DFT code", "energy_above_hull_meV_per_atom": 71, "magnetic_order": "none"}, "run_times": {"this_property": ["Our DFT code, r²SCAN single point with Bader charges (6 atoms, 1,200 k-points): 14 s on 4 vCPUs (AMD EPYC)."]}}